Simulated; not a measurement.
{"formula": "Mg6Ga2N", "space_group": "Fm-3m", "property": "relaxed structure and formation energy", "method": {"name": "r²SCAN", "program": "dft", "known_error": "On alloys and other crystals with few anions or none in our tests, it missed measured formation enthalpies by 0.05 eV per atom and volumes by 1.5% on average. Its competing phases and elements may have used one too. Put on one zero, their energies agreed within 0.13 meV per atom in nine of ten, but about one magnetic run in fifty ended in another state."}, "notes": ["A learned potential took the relaxation's first steps, and DFT finished it. No distortion of lower symmetry was looked for, except any that an order of spins or orbitals brings, so the crystal may be unstable against one.", "The hull is built from a list of measured and predicted phases of these elements, in the same method. Most of those were relaxed by a learned potential and then loosely by DFT, which in a few left the potential's cell as it was.", "The states at the Fermi level are averaged over about 0.1 eV.", "The formation energy is relative to hcp Mg, α-Ga and N₂ molecules.", "Our list of phases has no other structure of this formula, so none was compared."], "structure": {"cell": {"a": 8.575}, "sites": [["Mg", "24e", 0.2463, 0, 0], ["Ga", "8c", 0.25, 0.25, 0.25], ["N", "4a", 0, 0, 0]], "relaxed_in": "r²SCAN", "before_relaxation": {"source": "a guess, made by putting other elements into a known structure and scaling its cell", "space_group": "Fm-3m", "cell": {"a": 8.756}, "sites": [["Mg", "24e", 0.2398, 0, 0], ["Ga", "8c", 0.25, 0.25, 0.25], ["N", "4a", 0, 0, 0]]}}, "values": {"formation_energy_eV_per_atom": -0.306, "energy_above_hull_meV_per_atom": 56, "cohesive_energy_eV_per_atom": 2.61, "band_gap_eV": 0.0, "states_at_fermi_level_per_eV_per_atom": 0.39, "unenhanced_sommerfeld_coefficient_mJ_per_K2_per_mol_of_atoms": 0.92, "density_g_per_cm3": 3.15, "volume_Å3_per_atom": 17.51, "magnetic_order": "none", "dimensions_of_bonding": 3, "is_polar": false, "nearest_neighbours_Å": {"Mg–N": 2.11, "Mg–Ga": 3.03}, "neighbours": {"Mg": "1 N at 2.11 Å, 8 Mg (4 at 2.99 and 4 at 3.08 Å) and 4 Ga at 3.03 Å", "Ga": "12 Mg at 3.03 Å [cuboctahedron]", "N": "6 Mg at 2.11 Å [NMg₆ octahedron]"}, "lowest_mixture_of_other_formulas": [{"formula": "Mg5Ga2", "space_group": "Ibam", "share_of_atoms": 0.389, "formation_energy_eV_per_atom": -0.142, "structure_is_from": "the Materials Project"}, {"formula": "Mg2Ga", "space_group": "P-62c", "share_of_atoms": 0.333, "formation_energy_eV_per_atom": -0.154, "structure_is_from": "the Materials Project"}, {"formula": "Mg3N2", "space_group": "Ia-3", "share_of_atoms": 0.278, "formation_energy_eV_per_atom": -0.922, "structure_is_from": "the Materials Project"}], "energy_above_that_mixture_meV_per_atom": 56}, "notes_on_the_results": {"notes": ["No lower state came from starting with parallel or opposed spins. The first, coarse run had moments, which died in the relaxation."]}, "run_times": {"relaxation_and_ground_state": ["The learned potential PET-MAD, first guess at the structure, which DFT may not use (9 atoms): 16 s on 4 vCPUs (Intel Xeon).", "r²SCAN single point, 8 runs: from 5 s (9 atoms, 6×6×6 k-mesh, light settings) to 16 s (18 atoms, 108 k-points, spin-polarised, light settings) on 4 vCPUs (AMD EPYC), summing to 77 s.", "r²SCAN relaxation (9 atoms, 6×6×6 k-mesh, spin-polarised, 4 steps): 14 s on 4 vCPUs (AMD EPYC).", "r²SCAN single point with band energies (9 atoms, 7×7×7 k-mesh, bands at 68 k-points): 10 s on 4 vCPUs (AMD EPYC).", "Together these used 7.8 vCPU-minutes."]}}